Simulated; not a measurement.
{"series": "Scattering at the faces of LiAl (B32), flat and bare", "what_changes": "the face", "about": "These values are gathered from the members' own records, and the series may have further members that aren't given here. A pair of members is compared in the methods that have both. The methods disagree on it if two put it in opposite orders, each by more than any stated margin, and it's otherwise too close to tell if one is within that margin. Signs are counted likewise. A percentage is null where the mean size is within the margin. Agreement between methods doesn't show that they're right.", "quantities": [{"quantity": "drift_lost", "methods_and_checks": ["Plane-wave PAW DFT in the DFT code gave the probabilities with which the face reflects each Bloch state at the Fermi level of a half-infinite crystal into each other one. Boltzmann's equation then gave what that costs a current along the face, with the crystal's own band velocities and one mean free path for all states. Nothing is fitted. Each face is flat, and was relaxed in r²SCAN in its smallest repeat. All methods share those structures. Faces and their endings were chosen by their geometry, and not by their energies. drift_lost is 0 for a face that keeps every electron's velocity along it, and 1 for a diffuse one, and it passes 1 where electrons are turned back. One minus it is the specularity that gives a thick film the same resistivity under Fuchs' boundary condition on this crystal's own Fermi surface. That isn't the one that the free-electron formula would fit, nor the share that keeps its wavevector. The added resistivity times the thickness is for one such face on a film that is much thicker than the mean free path, and doesn't depend on that path. Both are means over the current's directions in the face, unless one is named. A point defect's cross-section is the rise in drift_lost over the flat bare face's, times the area for each defect. The atoms are frozen. Left out are roughness on scales beyond the cell, any conduction by surface states or by a covering layer itself, collisions while an electron lingers at the face, and a thin film's own quantised bands. This method missed its lab check. The main method differed from 14 measured rises in resistivity of thin single-crystal films, of 6 elemental metals, by a factor of 1.8 on average (all too low), with a guessed roughness or cover and the other face diffuse. In the one magnet it was over fourfold too low. It differed from 12 measured effects of covering or roughening a face by a factor of 2.0 on average, and on differences between one metal's covers did hardly better than predicting none. Nearly all of those measurements are from one laboratory. No compound has a firm check. Earlier calculations of scattering at faces missed too. For adsorbates in eight small cells, a cutoff of 570 eV, a thicker slab and a denser self-consistent mesh each moved drift_lost by at most 1.5%, four times the summed k-points by at most 3% (but one bare face's by 7%), and a deeper and finer relaxation by at most 6%. Cells 1.5 times as wide moved it by at most 3% for four rough faces and by +13% for an oxidised one, and raised four lone adsorbates' cross-sections by 0 to 23%. A smearing of 0.2 eV can itself change a face's reflections. Quantum wave packets, in tight-binding models fitted to DFT, were run on wide unrelaxed films 4 to 10 nm thick, with a lifetime of 15 fs. Their rise over the bulk's resistivity was the following multiple of this model's for the same finite film: 1.07 to 1.4 for rough Cu(111) and Cu(100), 1.4 to 1.6 for rough Rh(111), 1.6 to 2.4 for rough Mo(100), 0.8 to 0.9 for flat Cu(111), 1.2 to 1.3 for flat Rh(111), and 1.6 to 1.9 for flat Mo(100). On flat Cu(100) they gave a rise of 2 to 4%, where this model gives under 0.5%."], "members": [{"member": "LiAl(111), ending in Al that lies 0.92 Å above the next layer, of Li", "r²SCAN": 0.755, "PBEsol": 0.785, "LAK": 0.734}, {"member": "LiAl(110)", "r²SCAN": 0.606, "PBEsol": 0.652, "LAK": 0.614}], "agreement": {"margin": 0.02, "all methods": {"on_each_member's_sign": {"agree": 2, "disagree": 0}, "on_each_pair's_order": {"agree": 1, "disagree": 0}}, "PBEsol against r²SCAN": {"on_each_member's_sign": {"agree": 2, "disagree": 0}, "on_each_pair's_order": {"agree": 1, "disagree": 0}, "mean_difference": 0.038, "mean_absolute_difference_as_percent_of_the_mean_size": 5.6, "mean_absolute_difference_in_changes_between_members_as_percent_of_their_mean_size": 10.7}, "LAK against r²SCAN": {"on_each_member's_sign": {"agree": 2, "disagree": 0}, "on_each_pair's_order": {"agree": 1, "disagree": 0}, "mean_difference": -0.0065, "mean_absolute_difference_as_percent_of_the_mean_size": 2.1, "mean_absolute_difference_in_changes_between_members_as_percent_of_their_mean_size": 19.5}}}, {"quantity": "one face's added resistivity times the film's thickness, in µΩ cm nm", "methods_and_checks": ["Plane-wave PAW DFT in the DFT code gave the probabilities with which the face reflects each Bloch state at the Fermi level of a half-infinite crystal into each other one. Boltzmann's equation then gave what that costs a current along the face, with the crystal's own band velocities and one mean free path for all states. Nothing is fitted. Each face is flat, and was relaxed in r²SCAN in its smallest repeat. All methods share those structures. Faces and their endings were chosen by their geometry, and not by their energies. drift_lost is 0 for a face that keeps every electron's velocity along it, and 1 for a diffuse one, and it passes 1 where electrons are turned back. One minus it is the specularity that gives a thick film the same resistivity under Fuchs' boundary condition on this crystal's own Fermi surface. That isn't the one that the free-electron formula would fit, nor the share that keeps its wavevector. The added resistivity times the thickness is for one such face on a film that is much thicker than the mean free path, and doesn't depend on that path. Both are means over the current's directions in the face, unless one is named. A point defect's cross-section is the rise in drift_lost over the flat bare face's, times the area for each defect. The atoms are frozen. Left out are roughness on scales beyond the cell, any conduction by surface states or by a covering layer itself, collisions while an electron lingers at the face, and a thin film's own quantised bands. This method missed its lab check. The main method differed from 14 measured rises in resistivity of thin single-crystal films, of 6 elemental metals, by a factor of 1.8 on average (all too low), with a guessed roughness or cover and the other face diffuse. In the one magnet it was over fourfold too low. It differed from 12 measured effects of covering or roughening a face by a factor of 2.0 on average, and on differences between one metal's covers did hardly better than predicting none. Nearly all of those measurements are from one laboratory. No compound has a firm check. Earlier calculations of scattering at faces missed too. For adsorbates in eight small cells, a cutoff of 570 eV, a thicker slab and a denser self-consistent mesh each moved drift_lost by at most 1.5%, four times the summed k-points by at most 3% (but one bare face's by 7%), and a deeper and finer relaxation by at most 6%. Cells 1.5 times as wide moved it by at most 3% for four rough faces and by +13% for an oxidised one, and raised four lone adsorbates' cross-sections by 0 to 23%. A smearing of 0.2 eV can itself change a face's reflections. Quantum wave packets, in tight-binding models fitted to DFT, were run on wide unrelaxed films 4 to 10 nm thick, with a lifetime of 15 fs. Their rise over the bulk's resistivity was the following multiple of this model's for the same finite film: 1.07 to 1.4 for rough Cu(111) and Cu(100), 1.4 to 1.6 for rough Rh(111), 1.6 to 2.4 for rough Mo(100), 0.8 to 0.9 for flat Cu(111), 1.2 to 1.3 for flat Rh(111), and 1.6 to 1.9 for flat Mo(100). On flat Cu(100) they gave a rise of 2 to 4%, where this model gives under 0.5%."], "members": [{"member": "LiAl(111), ending in Al that lies 0.92 Å above the next layer, of Li", "r²SCAN": 57.25, "PBEsol": 42.37, "LAK": 71.21}, {"member": "LiAl(110)", "r²SCAN": 48.07, "PBEsol": 37.79, "LAK": 62.03}], "agreement": {"margin": 0.3, "all methods": {"on_each_member's_sign": {"agree": 2, "disagree": 0}, "on_each_pair's_order": {"agree": 1, "disagree": 0}}, "PBEsol against r²SCAN": {"on_each_member's_sign": {"agree": 2, "disagree": 0}, "on_each_pair's_order": {"agree": 1, "disagree": 0}, "mean_difference": -12.6, "mean_absolute_difference_as_percent_of_the_mean_size": 23.9, "mean_absolute_difference_in_changes_between_members_as_percent_of_their_mean_size": 50.1}, "LAK against r²SCAN": {"on_each_member's_sign": {"agree": 2, "disagree": 0}, "on_each_pair's_order": {"agree": 1, "disagree": 0}, "mean_difference": 14.0, "mean_absolute_difference_as_percent_of_the_mean_size": 26.5, "mean_absolute_difference_in_changes_between_members_as_percent_of_their_mean_size": 0.0}}}]}